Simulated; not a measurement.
{"material": "amorphous SiO₂/largely crystalline HfO₂ with an oxide layer of 50% Ta and 50% V", "family": "dipole layers between amorphous silica and largely crystalline hafnia", "design": {"dopant": "Ta", "codopant": "V", "share": 50}, "added_cations_1e14_per_cm2": {"Ta": 3.63, "V": 3.63}, "method": "Learned potentials made this structure. NEP89 quenched the two films, and PET-MAD relaxed them, and then, with every mass set to 25 u, melted the middle of the stack at 5000 K, held it at 3200 K for 4.5 ps, cooled it to 1400 K in 9 ps and then to 100 K, and relaxed it. r²SCAN at 500 eV (PAW, Γ point, dipole correction) then relaxed it for up to 12 steps, towards 0.12 eV/Å. Atoms tagged 0 stayed where the potentials put them, and those tagged 2 moved as one body. The undoped stacks' and crystalline oxides' values were calculated beforehand in the DFT code, with the same PAW files. A threshold shift is the vacuum step of a blank, which is the same stack with a layer of HfO₂, less this stack's.", "check_against_measurements": "This method missed its check: for six elements, differences between mean shifts were 0.32 V off, where 0.25 was allowed and predicting no change gives 0.44. That supports a large change's direction, and not its size. The other quantities are unchecked. No measured shift was compared for V.", "limits": "There is no silicon channel, gate metal or fixed charge, and the layer was put at the interface by hand. The potentials have no explicit long-range electrostatics. PET-MAD's energies favour large dipoles more than r²SCAN's do, so it probably exaggerates differences between layers. The slab's free faces can set its gap. The melt's height is fixed by an assumed volume for each oxide, which the added thickness mostly repeats.", "note": "This is one small glass. Its step scatters from glass to glass by 0.6 to 1.2 V, depending on the layer, so only the mean of many is a prediction. A state's shares are as the DFT code divides it among the atoms, and another division would give other shares.", "zero_of_the_shifts": "The blank only adds HfO₂ to HfO₂, which should shift nothing, yet its vacuum step lies 0.26 ± 0.05 V from that of the stack with no layer, for an unknown cause. So the zero of these shifts is unsure by about that much, and those from the blank were mostly more negative than the measured ones.", "threshold_shift_of_all_cells_V": {"mean": -0.324, "standard_error": 0.056, "cells": 124, "mean_from_the_stack_with_no_layer": -0.07}, "r2SCAN": {"vacuum_step_hafnia_less_silica_eV": -1.698, "slab_gap_eV": 2.494, "highest_filled_state_shares": {"O": 0.96, "Si": 0.02, "Hf": 0.0, "V": 0.0, "Ta": 0.02}, "lowest_empty_state_shares": {"O": 0.28, "Si": 0.01, "Hf": 0.01, "V": 0.63, "Ta": 0.08}, "threshold_shift_V": 0.302, "largest_force_left_eV_per_angstrom": 0.075, "dopants": {"Ta": {"effective_coordination_number": 4.94, "oxygen_bond_angstrom": 1.936, "share_of_its_oxygens_on_Si": 0.39, "share_of_its_oxygens_on_Hf": 0.22}, "V": {"effective_coordination_number": 3.74, "oxygen_bond_angstrom": 1.701, "share_of_its_oxygens_on_Si": 0.21, "share_of_its_oxygens_on_Hf": 0.21}}, "Si_O_Si_bridges": 43, "oxygens_on_one_Si": 10, "O_O_bonds": 0}, "structure_from_the_learned_potentials": {"cell_angstrom": [10.5, 10.5, 30.0], "elements": "O O Si O Si O O O O O Si Si O O O O O O O Si O O Si O O O O O Si O O O O Si O Si O Si O O Si O O O Si O O O Si O Si Si Si Si Si O O O O O O O O O Si Si Si Si O Si O Si O O O Hf O O O O O O O Hf Hf O O O O O Hf Hf O O O O O O Hf Hf O O Hf O Hf O O Hf Hf O Hf Hf O O Hf O Hf O O Hf O O O O O O Hf O Hf O O Hf O O O Hf O Hf Hf O O Hf Hf O O O V O V O O O O O O O O Ta O Ta Ta Ta V O O O V O O O O O", "tags": "1110110010000111110001001100101010111010100110110100000000110000011111112122121211122221112122111121111112211221122212222121222211221112112221121111111111111111111111111111", "positions_angstrom": [[1.917, 3.715, 12.382], [10.175, 4.683, 9.521], [1.283, 0.691, 9.351], [2.556, 7.418, 8.749], [0.746, 3.493, 13.471], [0.553, 6.191, 17.051], [2.048, 0.667, 7.922], [3.734, 3.728, 5.989], [1.316, 9.634, 9.844], [0.396, 8.59, 7.705], [4.088, 7.032, 8.399], [5.14, 9.681, 6.87], [4.251, 5.845, 7.311], [2.68, 10.066, 12.598], [4.309, 0.051, 10.624], [7.827, 4.132, 12.394], [0.13, 7.329, 9.84], [0.667, 5.746, 11.713], [7.866, 5.01, 7.6], [4.957, 4.532, 6.673], [5.914, 10.472, 8.071], [10.341, 1.439, 9.216], [1.022, 4.642, 8.562], [4.654, 8.32, 7.609], [8.272, 10.462, 9.256], [6.415, 9.024, 10.306], [7.579, 8.41, 7.9], [7.849, 2.363, 8.339], [8.405, 2.629, 12.44], [9.134, 9.117, 5.828], [0.415, 4.801, 14.425], [1.551, 3.405, 7.65], [7.019, 4.336, 9.942], [1.189, 8.236, 9.053], [5.584, 9.956, 12.857], [10.08, 6.001, 10.526], [4.433, 8.06, 11.667], [7.139, 3.821, 8.419], [3.434, 5.705, 11.793], [9.204, 5.132, 5.457], [2.071, 4.978, 11.374], [6.347, 9.361, 5.794], [3.873, 10.435, 6.197], [2.166, 4.782, 9.74], [5.244, 9.431, 11.354], [7.524, 7.031, 5.713], [6.077, 5.957, 11.854], [2.103, 1.454, 10.541], [2.306, 0.413, 6.339], [3.851, 1.643, 12.753], [7.704, 5.474, 6.051], [7.001, 9.549, 8.895], [0.225, 5.644, 5.844], [2.143, 3.384, 6.109], [7.676, 8.526, 6.275], [5.615, 3.677, 7.89], [6.231, 4.824, 5.644], [2.024, 1.841, 5.605], [4.887, 6.502, 9.663], [8.37, 1.961, 10.961], [0.423, 7.21, 5.388], [0.58, 5.734, 7.438], [1.295, 9.807, 5.673], [1.266, 4.502, 5.28], [0.193, 8.676, 6.113], [4.703, 6.543, 11.267], [7.354, 5.166, 11.274], [8.723, 1.482, 9.454], [8.573, 6.21, 11.013], [5.649, 4.514, 15.481], [6.644, 3.365, 15.99], [3.164, 0.772, 11.563], [9.291, 6.84, 22.886], [4.86, 5.589, 16.452], [7.542, 9.593, 24.659], [5.794, 8.304, 24.28], [4.106, 0.229, 21.074], [2.296, 4.32, 22.696], [5.904, 7.828, 19.042], [4.045, 1.91, 24.718], [0.809, 1.412, 17.185], [8.709, 7.571, 14.825], [3.738, 2.209, 17.417], [9.298, 3.062, 24.284], [0.543, 0.476, 23.185], [5.799, 4.312, 22.699], [0.547, 1.91, 24.713], [7.588, 1.897, 13.593], [0.861, 8.203, 20.232], [7.575, 2.869, 20.861], [9.292, 8.305, 24.278], [9.315, 9.2, 20.54], [4.039, 9.594, 24.654], [7.543, 7.153, 24.706], [5.894, 2.58, 19.093], [3.894, 8.21, 20.527], [4.09, 5.481, 21.067], [3.475, 7.751, 17.646], [7.543, 5.721, 23.179], [7.547, 1.373, 19.248], [7.556, 0.125, 20.978], [6.006, 7.944, 15.826], [5.842, 9.247, 20.563], [0.82, 2.959, 20.34], [2.333, 9.533, 20.634], [4.04, 7.155, 24.705], [4.043, 4.35, 24.651], [2.315, 4.302, 20.632], [0.374, 1.296, 19.197], [0.539, 9.596, 24.65], [4.042, 5.723, 23.179], [7.552, 6.627, 19.342], [7.557, 5.395, 21.024], [7.547, 1.908, 24.72], [4.044, 0.476, 23.192], [0.545, 4.351, 24.647], [4.233, 6.643, 19.285], [5.797, 9.563, 22.701], [2.294, 6.843, 22.882], [5.798, 3.058, 24.286], [2.296, 1.59, 22.897], [7.427, 1.135, 17.232], [5.793, 6.837, 22.889], [2.341, 5.663, 19.122], [2.291, 9.566, 22.696], [9.296, 4.315, 22.696], [2.296, 3.062, 24.282], [5.796, 1.587, 22.904], [4.233, 1.387, 19.228], [9.249, 2.532, 19.04], [9.294, 1.591, 22.9], [7.545, 0.474, 23.192], [0.496, 5.468, 21.007], [9.256, 5.259, 19.086], [2.332, 0.417, 19.157], [2.292, 8.307, 24.275], [2.589, 6.413, 15.189], [5.842, 3.976, 20.577], [0.542, 5.725, 23.174], [7.548, 4.349, 24.654], [9.287, 9.566, 22.699], [9.291, 3.936, 20.562], [0.354, 6.506, 19.124], [0.544, 7.155, 24.701], [0.018, 10.054, 15.152], [1.362, 2.427, 14.568], [7.325, 6.878, 15.632], [6.646, 5.559, 14.676], [9.034, 9.302, 14.389], [9.122, 9.482, 12.822], [7.582, 8.105, 20.849], [3.799, 8.753, 14.791], [3.841, 2.982, 20.452], [2.142, 4.019, 16.378], [7.7, 6.389, 17.155], [5.808, 5.335, 19.119], [9.982, 2.79, 12.819], [4.107, 7.35, 15.995], [9.252, 7.778, 19.024], [3.282, 2.445, 15.681], [7.075, 1.54, 15.468], [4.032, 10.46, 13.937], [0.318, 1.215, 15.585], [2.764, 0.666, 15.302], [0.5, 0.179, 21.042], [9.345, 1.892, 15.524], [1.357, 5.388, 15.801], [5.748, 0.056, 19.069], [9.315, 0.008, 19.053], [7.73, 10.17, 15.003], [5.2, 1.16, 15.163], [4.406, 3.714, 14.783]]}, "structure_after_r2SCAN": {"cell_angstrom": [10.5, 10.5, 30.0], "elements": "O O Si O Si O O O O O Si Si O O O O O O O Si O O Si O O O O O Si O O O O Si O Si O Si O O Si O O O Si O O O Si O Si Si Si Si Si O O O O O O O O O Si Si Si Si O Si O Si O O O Hf O O O O O O O Hf Hf O O O O O Hf Hf O O O O O O Hf Hf O O Hf O Hf O O Hf Hf O Hf Hf O O Hf O Hf O O Hf O O O O O O Hf O Hf O O Hf O O O Hf O Hf Hf O O Hf Hf O O O V O V O O O O O O O O Ta O Ta Ta Ta V O O O V O O O O O", "tags": "1110110010000111110001001100101010111010100110110100000000110000011111112122121211122221112122111121111112211221122212222121222211221112112221121111111111111111111111111111", "positions_angstrom": [[2.006, 3.611, 12.289], [10.189, 4.662, 9.533], [1.307, 0.679, 9.366], [2.556, 7.418, 8.749], [0.896, 3.319, 13.42], [0.947, 6.003, 16.952], [2.048, 0.667, 7.922], [3.734, 3.728, 5.989], [1.319, 9.623, 9.854], [0.396, 8.59, 7.705], [4.088, 7.032, 8.399], [5.14, 9.681, 6.87], [4.251, 5.845, 7.311], [2.785, 9.961, 12.622], [4.358, -0.024, 10.629], [7.9, 4.11, 12.396], [0.163, 7.305, 9.856], [0.71, 5.689, 11.72], [7.866, 5.01, 7.6], [4.957, 4.532, 6.673], [5.914, 10.472, 8.071], [10.364, 1.43, 9.235], [1.022, 4.642, 8.562], [4.654, 8.32, 7.609], [8.266, 10.468, 9.261], [6.446, 8.943, 10.277], [7.579, 8.41, 7.9], [7.849, 2.363, 8.339], [8.487, 2.613, 12.426], [9.134, 9.117, 5.828], [0.673, 4.628, 14.407], [1.551, 3.405, 7.65], [7.04, 4.324, 9.947], [1.189, 8.236, 9.053], [5.717, 9.848, 12.816], [10.115, 5.978, 10.544], [4.463, 8.0, 11.676], [7.139, 3.821, 8.419], [3.472, 5.646, 11.784], [9.204, 5.132, 5.457], [2.108, 4.93, 11.35], [6.347, 9.361, 5.794], [3.873, 10.435, 6.197], [2.187, 4.781, 9.716], [5.298, 9.347, 11.333], [7.524, 7.031, 5.713], [6.11, 5.915, 11.862], [2.157, 1.383, 10.578], [2.306, 0.413, 6.339], [3.961, 1.521, 12.787], [7.704, 5.474, 6.051], [7.001, 9.549, 8.895], [0.225, 5.644, 5.844], [2.143, 3.384, 6.109], [7.676, 8.526, 6.275], [5.615, 3.677, 7.89], [6.231, 4.824, 5.644], [2.024, 1.841, 5.605], [4.898, 6.488, 9.655], [8.394, 1.95, 10.955], [0.423, 7.21, 5.388], [0.58, 5.734, 7.438], [1.295, 9.807, 5.673], [1.266, 4.502, 5.28], [0.193, 8.676, 6.113], [4.735, 6.488, 11.259], [7.397, 5.138, 11.28], [8.737, 1.482, 9.444], [8.607, 6.19, 11.028], [5.828, 4.28, 15.71], [6.848, 3.113, 16.134], [3.23, 0.694, 11.588], [9.777, 6.226, 22.749], [5.108, 5.356, 16.764], [8.028, 8.979, 24.522], [6.28, 7.69, 24.143], [4.563, -0.371, 20.94], [2.782, 3.706, 22.559], [6.37, 7.238, 18.893], [4.532, 1.296, 24.581], [1.097, 1.061, 17.049], [8.847, 7.37, 14.666], [3.998, 1.898, 17.5], [9.784, 2.448, 24.147], [1.029, -0.138, 23.048], [6.286, 3.698, 22.562], [1.033, 1.296, 24.576], [7.703, 1.864, 13.597], [1.31, 7.621, 20.175], [8.039, 2.291, 20.73], [9.778, 7.691, 24.141], [9.763, 8.654, 20.411], [4.525, 8.98, 24.517], [8.029, 6.539, 24.569], [6.318, 1.992, 19.004], [4.353, 7.604, 20.337], [4.585, 4.904, 20.88], [3.768, 7.489, 17.649], [8.029, 5.107, 23.043], [7.997, 0.815, 19.142], [8.027, -0.458, 20.849], [6.302, 7.697, 15.945], [6.272, 8.64, 20.413], [1.31, 2.392, 20.177], [2.811, 8.922, 20.481], [4.527, 6.541, 24.569], [4.529, 3.736, 24.515], [2.797, 3.737, 20.489], [0.838, 0.732, 19.062], [1.025, 8.982, 24.513], [4.528, 5.109, 23.043], [8.035, 6.067, 19.232], [8.062, 4.807, 20.903], [8.034, 1.294, 24.584], [4.53, -0.138, 23.055], [1.031, 3.737, 24.51], [4.727, 6.017, 19.017], [6.283, 8.949, 22.564], [2.78, 6.229, 22.745], [6.284, 2.444, 24.149], [2.782, 0.976, 22.761], [7.738, 0.722, 17.106], [6.279, 6.223, 22.752], [2.794, 5.101, 18.965], [2.777, 8.952, 22.559], [9.782, 3.701, 22.559], [2.782, 2.448, 24.145], [6.283, 0.973, 22.768], [4.665, 0.817, 19.153], [9.7, 1.959, 18.94], [9.78, 0.977, 22.763], [8.031, -0.14, 23.056], [0.983, 4.875, 20.888], [9.749, 4.704, 18.94], [2.782, -0.178, 18.999], [2.778, 7.693, 24.138], [3.028, 6.052, 15.142], [6.303, 3.398, 20.454], [1.029, 5.111, 23.037], [8.034, 3.735, 24.517], [9.774, 8.952, 22.562], [9.764, 3.371, 20.419], [0.831, 5.976, 19.046], [1.03, 6.541, 24.565], [0.146, 9.894, 14.889], [1.498, 2.173, 14.434], [7.582, 6.612, 15.586], [6.687, 5.326, 14.76], [9.156, 9.101, 14.171], [9.216, 9.219, 12.599], [8.024, 7.529, 20.724], [4.044, 8.578, 14.836], [4.304, 2.384, 20.404], [2.294, 3.695, 16.397], [8.136, 6.031, 17.016], [6.345, 4.733, 18.988], [10.069, 2.738, 12.777], [4.399, 7.166, 15.997], [9.72, 7.226, 18.94], [3.483, 2.178, 15.793], [7.273, 1.334, 15.434], [4.178, 10.302, 13.922], [0.481, 0.997, 15.465], [2.937, 0.441, 15.314], [0.97, -0.398, 20.904], [9.53, 1.729, 15.495], [1.699, 5.134, 15.74], [6.188, -0.524, 18.944], [9.77, -0.552, 18.9], [7.855, 9.99, 14.759], [5.369, 0.973, 15.161], [4.587, 3.524, 14.982]]}, "run_times": ["melt and quench of 2 cells with the learned potential PET-MAD, 64 runs (172 atoms): 1,992 to 7,139 s each on 4 vCPUs (AMD EPYC, Intel Xeon).", "r²SCAN relaxation, 128 runs (172 atoms): 123 to 1,000 s each on 16 vCPUs (AMD EPYC, Intel Xeon).", "HSE06 single point, 4 runs (172 atoms): 624 to 1,039 s each on 16 vCPUs (AMD EPYC, Intel Xeon)."]}